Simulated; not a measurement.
{"formula": "RuAsP", "space_group": "Pmn2_1", "property": "Mössbauer parameters", "of": {"nucleus": "99Ru"}, "method": {"name": "r²SCAN", "program": "dft", "known_error": "In our tests its isomer shifts missed 11 measured ones by 0.06 mm/s on average, of a range of 1.9."}, "notes": ["The parameters are for atoms at rest. Velocities are for the γ ray of 89.4 keV. The coupling is eQVzz, for the excited level's tabulated quadrupole moment Q of +231 mb (Stone, IAEA, INDC(NDS)-0833, 2021).", "The isomer shift is against Ru metal, from the density at the nucleus by a straight line that is fitted to the measured shifts of 11 sites. Four of those are complex ions, which we calculated in salts of our own choice. We haven't compared this nucleus's calculated couplings with measured ones.", "Where the asymmetry is near 1, the signs and Vzz's axis say little."], "caution": "The crystal's structure or ground state is in some doubt; see the notes after the results.", "structure": {"cell": {"a": 2.946, "b": 6.063, "c": 5.273}, "sites": [["Ru", "2a", 0, 0.236, 0], ["As", "2a", 0, 0.6229, 0.1542], ["P", "2a", 0, 0.8838, 0.8204]], "relaxed_in": "r²SCAN", "starting_structure": "a calculated one from the Open Quantum Materials Database"}, "values": {"sites": {"Ru": {"isomer_shift_mm_per_s": -0.32, "quadrupole_coupling_mm_per_s": 1.2, "Vzz_1e21_V_per_m2": 15.5, "asymmetry": 0.85, "Vzz_axis": "along a"}}}, "ground_state": {"method": "r²SCAN", "program": "dft", "energy_above_hull_meV_per_atom": 6, "magnetic_order": "none"}, "notes_on_the_results": {"notes": ["By Löwdin's projections, Ru's d orbitals hold 7.40 electrons, and dxy + dx²−y² − (dxz + dyz)/2 − dz² is +0.22, with z along the axis of Vzz. These counts move charge from anions to cations, so they compare only between sites with like neighbours, and to about 0.03 electron. A positive imbalance makes Vzz more positive, but uneven p orbitals, which aren't counted, often outweigh it.", "The remaining notes are on the crystal's structure and ground state.", "In r²SCAN, a gap as narrow as this crystal's is often half the real one, or less."]}, "run_times": {"this_property": ["r²SCAN single point with electric field gradients (6 atoms, 396 k-points): 12 s on 4 vCPUs (AMD EPYC).", "r²SCAN single point (6 atoms, 396 k-points): 19 s on 4 vCPUs (AMD EPYC).", "Together these used 2.1 vCPU-minutes."]}}